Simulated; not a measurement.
{"formula": "C15H13Cl3N4O3S", "space_group": "P-1", "property": "Bader charges", "method": {"name": "r²SCAN+rVV10, with Bader's analysis of the density", "program": "our DFT code", "known_error": "In our tests on over 100 crystals, our DFT code's and VASP's mean charges of an element differed by 0.01 e in the median, and by about 0.3 e at most, in perchlorates, where our DFT code's match a calculation with all the electrons."}, "notes": ["Sites are numbered by element in the order of the structure's list, and are given only where an element's atoms differ by 0.05 e or more.", "A Bader charge is not an oxidation state: in a salt it's usually smaller, and in an alloy it also counts how the atoms share the space.", "Our own script averages the atoms' charges, and gives any maximum of the density on a bond between two like atoms of a non-metal or metalloid to those atoms.", "The remaining notes are on the crystal's structure and ground state.", "In a crystal of molecules, the gap in r²SCAN+rVV10 was typically 35 to 45% narrower than by G₀W₀ in our tests."], "structure": {"cell": {"a": 7.733, "b": 10.055, "c": 12.46, "alpha": 107.96, "beta": 104.45, "gamma": 90.54}, "sites": [["C", "2i", 0.0096, 0.2799, 0.0015], ["C", "2i", 0.046, 0.712, 0.579], ["C", "2i", 0.0457, 0.9891, 0.8042], ["C", "2i", 0.0755, 0.446, 0.3439], ["C", "2i", 0.0975, 0.5342, 0.7143], ["C", "2i", 0.1026, 0.3577, 0.4115], ["C", "2i", 0.1076, 0.9816, 0.2687], ["C", "2i", 0.1203, 0.1505, 0.142], ["C", "2i", 0.2185, 0.6952, 0.6363], ["C", "2i", 0.2438, 0.6067, 0.704], ["C", "2i", 0.2549, 0.3677, 0.9357], ["C", "2i", 0.2648, 0.0491, 0.2708], ["C", "2i", 0.282, 0.4232, 0.8402], ["C", "2i", 0.3588, 0.0132, 0.8848], ["C", "2i", 0.3762, 0.3204, 0.7611], ["H", "2i", -0.0134, 0.3752, 0.8774], ["H", "2i", 0.1026, 0.9125, 0.3195], ["H", "2i", 0.2374, 0.344, 0.4556], ["H", "2i", 0.2668, 0.2662, 0.0805], ["H", "2i", 0.333, 0.751, 0.629], ["H", "2i", 0.3013, 0.2172, 0.7242], ["H", "2i", 0.3446, 0.0392, 0.9735], ["H", "2i", 0.3792, 0.5961, 0.7492], ["H", "2i", 0.3631, 0.5239, 0.8857], ["H", "2i", 0.3734, 0.9014, 0.8516], ["H", "2i", 0.3873, 0.3578, 0.6895], ["H", "2i", 0.4716, 0.0759, 0.882], ["H", "2i", 0.5106, 0.3118, 0.8112], ["O", "2i", 0.1087, 0.4448, 0.7769], ["O", "2i", 0.2036, 0.0486, 0.8103], ["O", "2i", 0.3842, 0.3428, 0.0044], ["N", "2i", 0.0402, 0.9062, 0.8682], ["N", "2i", 0.0805, 0.3464, 0.9367], ["N", "2i", 0.1374, 0.2361, 0.0761], ["N", "2i", 0.2774, 0.1339, 0.2096], ["S", "2i", 0.2107, 0.7351, 0.0215], ["Cl", "2i", -0.0145, 0.1767, 0.5052], ["Cl", "2i", 0.2583, 0.5334, 0.3297], ["Cl", "2i", 0.463, 0.0236, 0.361]], "relaxed_in": "r²SCAN+rVV10", "starting_structure": "a measured one from the Crystallography Open Database"}, "values": {"mean_charges_e": {"C": 0.5, "H": 0.14, "O": -1.19, "N": -1.3, "S": 0.16, "Cl": -0.24}, "charges_of_unlike_sites_e": {"C1": 0.63, "C2": 0.05, "C3": 1.22, "C4": 0.08, "C5": 0.58, "C6": 0.06, "C7": 0.08, "C8": 1.68, "C9": 0.03, "C10": 0.0, "C11": 1.51, "C12": 0.69, "C13": 0.47, "C14": 0.42, "C15": -0.03, "H1": 0.49, "H2": 0.11, "H3": 0.09, "H4": 0.52, "H5": 0.1, "H6": 0.05, "H7": 0.05, "H8": 0.08, "H9": 0.12, "H10": 0.07, "H11": 0.02, "H12": 0.07, "H13": 0.07, "O1": -1.17, "O2": -1.16, "O3": -1.22, "N1": -1.3, "N2": -1.3, "N3": -1.34, "N4": -1.27}, "mean_basin_volumes_Å3": {"C": 8.3, "H": 5.9, "O": 14.5, "N": 14.1, "S": 29.8, "Cl": 31.5}}, "ground_state": {"method": "r²SCAN+rVV10", "program": "our DFT code", "energy_above_hull_meV_per_atom": 308, "magnetic_order": "none"}, "notes_on_the_results": {"notes": ["The basins leave out 4% of the cell, where the density is under 0.001 electrons per bohr³.", "The remaining notes are on the crystal's structure and ground state.", "Its volume ends 7% smaller than in the measured structure from which it began. The calculation leaves out thermal and zero-point expansion."]}, "run_times": {"this_property": ["Our DFT code, r²SCAN+rVV10 single point with Bader charges (78 atoms, 48 k-points): 2.1 min on 16 vCPUs (Intel Xeon)."]}}